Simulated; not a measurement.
{"formula": "CrNb4S8", "space_group": "P6_3/mmc", "property": "vacancy", "of": {"defect": "S vacancy", "site": ["S", "4f", "1/3", "2/3", 0.1185], "charge": 0}, "method": {"name": "r²SCAN supercell, relaxed in a fixed cell", "program": "dft", "known_error": "In 25 pure metals the vacancy's energy was 0.3 eV from the measured one on average and up to 1.1 eV off; no alloy or metallic compound was checked, and of magnetic compounds only two oxides, whose O vacancies were 0.3 and 0.9 eV too high."}, "notes": ["It is in an antiferromagnetic supercell of 104 atoms that repeats every 13.4 Å.", "In the compound the chemical potential of S is at most its element's, and wherever it is lower, the vacancy costs less by as much.", "An element's sites are numbered in the order in which the structure lists them.", "The remaining notes are on the crystal's structure and ground state.", "Without a U, r²SCAN can turn an insulating sulfide or selenide with moments into a metal, as r²SCAN did GaV₄S₈ in our tests, though most such metals had no gap in HSE06 either.", "r²SCAN can give a metal moments that are too large, or that the real one lacks, and can choose the wrong order."], "values": {"formation_energy_with_its_atom_put_in_its_element_eV": 3.43, "the_same_with_no_atom_moved_eV": 3.53, "element_as": "orthorhombic S₈ (space group Fddd)", "change_of_net_moment_muB": 0.1}, "structure": {"cell": {"a": 6.682, "c": 12.106}, "sites": [["Cr", "2a", 0, 0, 0], ["Nb", "2b", 0, 0, 0.25], ["Nb", "6h", 0.4937, 0.9874, 0.25], ["S", "4f", "1/3", "2/3", 0.1185], ["S", "12k", 0.1661, 0.3322, 0.6212]], "relaxed_in": "r²SCAN", "starting_structure": "a calculated one from the Materials Project"}, "ground_state": {"method": "r²SCAN", "program": "dft", "energy_above_hull_meV_per_atom": 0, "magnetic_order": "antiferromagnetic"}, "notes_on_the_results": {"notes": ["Of the sites that DFT relaxed, the cheapest is S1.", "Relaxing moves the nearest atoms: 3 Nb by under 0.01 Å.", "A learned potential (PET-OMat) gave DFT its first guesses, and found no other low minimum by pushing the atoms around this vacancy. Also relaxed: S2, 0.20 eV higher (its largest move is S's 0.06 Å); another S2, 0.20 eV higher (its largest move is S's 0.06 Å). That comparison is only on the relaxation's coarser k-points."]}, "run_times": {"this_property": ["The learned potential PET-OMat, relaxations of a supercell with a vacancy (103 atoms, 3 defect positions): 47 s on 16 vCPUs (AMD EPYC).", "r²SCAN relaxation in a fixed cell, 4 runs (2×2×2 k-mesh, spin-polarised): from 1.7 min (103 atoms, 4 steps) to 3.1 min (103 atoms, 5 steps) on 16 vCPUs (AMD EPYC), summing to 8.8 min.", "r²SCAN single point, 6 runs (spin-polarised): from 18 s (52 atoms, 16 k-points) to 14 min (103 atoms, 96 k-points) on 16 vCPUs (AMD EPYC), summing to 21 min.", "Together these used 8.1 vCPU-hours.", "Its runs, timed or not, include those on the perfect crystal, but not any shared ones behind its element's energy."]}}